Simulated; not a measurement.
{"property": "binding of a point defect to a dislocation", "host": "SiC", "host_structure": "4H", "dislocation": "Frank partial of vacancy type", "burgers_vector": "1/4[0001], 2.52 Å long", "line": "⟨11-20⟩", "fault_plane": "(0001)", "core": "Si core", "form": "a bonding that a classical potential proposed, split or spread over 6 Å", "defect": "O in place of C", "series": ["Substitutes for C, and its vacancy, at the Frank partial of vacancy type (Si core) in 4H-SiC, by defect", "O in place of C at the dislocations of 4H-SiC, by dislocation"], "definition": "The defect's energy in the perfect crystal less that at its best place found at the core, each over the same cell without it, so that a positive value means attraction. The defect is defined by the atoms added and removed, and may take any shape. The main value has the Fermi level at the middle of each method's own gap, and on each side the charge that HSE06 makes stable there, among those found. The cores' own bands keep their filling.", "cell": "A periodic cell of 720 atoms, 12.3 Å long along the line, has two straight dislocations of opposite sign, joined by a ribbon of Frank stacking fault. Each lies 16 Å from the nearest other, and the cell was strained to cancel its mean stress, except along the line. The two cores are chemically unlike. One dislocation takes the defect.", "method": "Plane-wave PAW DFT in our DFT code, at 0 K, with no vibrations or spin–orbit coupling. Every run has a cutoff of 330 eV (the middle of its fade, and below the program's default for many elements) and Gaussian smearing of 0.01 eV. r²SCAN relaxed the structures, at its own lattice. The values in HSE06 and a dielectric-dependent r²SCAN hybrid (15.1% exact exchange, which is 1/ε∞ in r²SCAN) are single points on those. Each supercell's energy follows our DFT code's search for lower electronic states, magnetic ones included. The reference is a perfect supercell of 768 atoms with the same length along the line. Forces are under 0.02 eV/Å, at the k-point (¼, ¼, ¼). Charged cells have Kumagai and Oba's correction, with r²SCAN's static permittivity (a mean of 10.0), and the two cells are aligned by the potential at the atoms farthest from the cores. A charge counts only where our own test finds its carriers bound to the defect, and not spread through the cell or along a core. A carrier that only a hybrid's own relaxation would trap is missed.", "search": "At the core the learned potential PET-MAD made 56 relaxations, from unlike sites and from random leaps. At each charge of the main search another learned potential relaxed 36 starts. DFT relaxed 22 structures: the lowest of those and some sites picked for their strain or bonding, and at other charges its own lowest and some with a bond opened. The perfect crystal was searched likewise, with 15 in DFT.", "known_errors": "This kind of calculation missed its small check against measurements. In Si, r²SCAN binds neutral O 44% and neutral B 90% more strongly than measured, and neutral Au 53% more weakly, though measurements average over sites. A weaker check of sites, mostly against images of nitride alloys, passed with 9 of 10: in eight cases in GaN, AlN and diamond (four from one experiment) r²SCAN puts the solute on the observed side of the core, as its size alone would, and in GaN it picks the dislocation that gathers more Al, but not the one that gathers more Mg. Binding energies in other hosts, and the charge levels, are unchecked. In 15 repeats, a cell with 1.8 times the atoms changed r²SCAN's binding by 0.025 eV (3%) on average, and by up to 0.08 eV (20%) for a charged dopant in GaAs. In 5, a longer line changed it by 0.016 eV (1%) on average. In 29 random cases, two searches from different seeds, one twice as wide and neither with exchanges of atoms, gave main values within 0.05 eV in 25. For a vacancy and an interstitial in SiC they differed by 0.6 and 0.7 eV (19 and 66%). In 6 cases the energy at some charge differed by over 0.1 eV, so the other charges and the levels are less sure. On 67 bindings in 14 semiconductors, r²SCAN in VASP differed by 0.024 eV (2%) on average, and at most by 0.18 eV (43%), for Cu in InP. That leaves out five in which VASP ended in another spin state, and those in which it gave no value. In 58 tests of r²SCAN, PBEsol and RPBE on small cells, these settings gave forces within 0.5% of those at 600 eV with the default cores.", "charge": {"at_the_core": 0, "in_the_perfect_crystal": 2}, "binding_energy_eV": {"r²SCAN": 1.79, "HSE06": 1.49, "dielectric-dependent r²SCAN hybrid": 1.61}, "agreement": "All find attraction. They span 0.30 eV, or 18% of their mean size.", "by_charge": {"+2": {"r²SCAN at the core": "3 Si at 1.80–1.89 Å, 0.0 μB", "r²SCAN in the perfect crystal": "4 Si at 2.00–2.03 Å, 0.0 μB", "binding_eV": {"r²SCAN": 0.81, "HSE06": 0.78}}, "+1": {"r²SCAN at the core": "3 Si at 1.78–1.82 Å, 1.0 μB", "r²SCAN in the perfect crystal": "3 Si at 1.83–1.85 Å, 1.0 μB", "binding_eV": {"r²SCAN": 1.91, "HSE06": 1.9}}, "0": {"r²SCAN at the core": "3 Si at 1.76–1.89 Å, 0.0 μB", "r²SCAN in the perfect crystal": "2 Si at 1.67–1.68 Å, 0.0 μB", "binding_eV": {"r²SCAN": 2.86, "HSE06": 2.8}}, "−1": {"r²SCAN at the core": "leaves electrons in a band", "r²SCAN in the perfect crystal": "not calculated"}, "−2": {"r²SCAN at the core": "3 Si at 1.71–2.09 Å, 0.0 μB, but not stable while the clean core is neutral, so the core itself may hold these carriers", "r²SCAN in the perfect crystal": "leaves electrons in a band"}}, "charge_levels": {"about": "Transitions between the charges that count, in eV above the perfect crystal's valence edge, so with no shallow, hydrogen-like ones. HSE06 has only the charges that r²SCAN makes stable in or near its gap, at the core or in the crystal. The core's are given only within the window in which the clean core stays neutral, as judged by the clean array's bands and by opening a bond to trap two carriers.", "r²SCAN": {"crystal's_gap": 2.61, "in_the_perfect_crystal": {"+2/+1": 1.7, "+1/0": 1.97}, "window": [0.57, 1.74], "at_the_core": {"+2/+1": 0.6, "+1/0": 1.03}, "binding_eV_with_the_Fermi_level_at_the_window's_ends": [0.81, 2.62]}, "HSE06": {"crystal's_gap": 3.14, "in_the_perfect_crystal": {"+2/+1": 2.12, "+1/0": 2.33}, "window": [0.59, 2.27], "at_the_core": {"+2/+1": 1.0, "+1/0": 1.43}, "binding_eV_with_the_Fermi_level_at_the_window's_ends": [0.78, 2.74]}}, "by_place": {"about": "r²SCAN's binding at each unlike place that it relaxed, with the charge 0 there and in the perfect crystal. It leaves out 2 where the defect didn't hold that charge or the other dislocation changed, which may be lower. The crystal has hexagonal and cubic sites, and the reference is the lower, so a place of the other sort includes their difference.", "columns": ["x from the core's middle (Å)", "y", "the clean site's volume (% over the crystal's)", "nearest atoms", "binding (eV)"], "rows": [[-4.2, 1.1, -5.5, "3 Si at 1.76–1.89 Å", 2.86], [0.2, 0.6, 8.6, "3 Si at 1.82–2.02 Å", 2.6], [0.2, 0.6, 8.6, "2 Si at 1.76–1.77 Å", 2.6], [-1.7, -3.7, -6.8, "3 Si at 1.77–1.82 Å", 1.64], [2.9, 0.5, 19.3, "3 Si at 1.88–1.96 Å", 1.48]]}, "structures_in_r²SCAN": {"about": "Of the main states. Atoms are given in Å from the guest, with z along the line, and at the core y normal to (0001). The crystal's nearest neighbours are 1.89 Å apart. A Löwdin charge depends on its basis, and suits only a comparison of the two places.", "clean_core": {"period_ang": 3.08, "in_6.16_ang_of_line": {"rings_of_3_4_5_or_7_atoms": {"5": 6, "7": 10}, "atoms_without_their_four_usual_neighbours": {"Si bonded to 3 C and 1 Si": 8}}, "shortest_and_longest_bonds_ang": {"Si–C": [1.82, 2.07], "Si–Si": [2.26, 2.51]}, "least_and_greatest_bond_angle_deg": [85, 136]}, "at_the_core": {"ang_from_the_core's_middle": 4.4, "side": "the extra half-plane's (compressed)", "clean_site's_Voronoi_volume_percent_over_the_crystal's": -5.5, "clean_site's_neighbours": {"Si": 4}, "electron's_potential_energy_at_the_clean_site_over_the_far_atoms'_eV": 0.18, "nearest_atoms": "3 Si at 1.76–1.89 Å", "ang_off_its_site": 0.42, "host_atoms_that_moved_over_0.3_bonds": 0, "Lowdin_charge_e": -0.71, "moment_added_to_the_cell_muB": 0.0, "atoms": ["O 0.00 0.00 0.00", "Si -1.60 0.72 0.16", "Si 0.28 -1.77 0.13", "Si 1.14 0.64 -1.37", "Si 1.42 0.67 2.06", "C -2.41 0.09 -1.35", "C -0.59 -2.37 -1.38", "C 0.13 0.08 -2.83", "C -2.33 0.09 1.72", "C -0.56 -2.33 1.68", "C -1.55 2.56 0.17", "C 1.02 2.49 -1.36", "C 2.06 -2.21 0.10", "Si 0.22 3.12 0.19", "C 1.06 2.47 1.74", "Si -2.36 -1.78 -1.38", "Si 3.33 0.43 0.05", "C 0.22 0.08 3.35", "Si -1.57 0.72 -2.89", "Si -2.34 -1.77 1.71"]}, "in_the_perfect_crystal": {"nearest_atoms": "4 Si at 2.00–2.03 Å", "ang_off_its_site": 0.0, "host_atoms_that_moved_over_0.3_bonds": 0, "Lowdin_charge_e": -0.68, "moment_added_to_the_cell_muB": 0.0, "charge_correction_eV": 0.32, "atoms": ["O 0.00 0.00 0.00", "Si -0.94 0.66 1.63", "Si -0.94 0.66 -1.63", "Si 1.89 0.66 0.00", "Si 0.00 -2.03 0.00", "C -0.88 2.49 -1.52", "C -0.88 2.49 1.52", "C 1.76 2.49 0.00", "C -2.65 -0.01 -1.52", "C -2.65 -0.01 1.52", "C 2.65 -0.01 1.54", "C 2.65 -0.01 -1.54", "C 0.01 -0.01 3.06", "C 0.01 -0.01 -3.06", "C -0.88 -2.51 1.54", "C -0.88 -2.51 -1.54", "C 1.78 -2.51 0.00"]}}, "run_times": ["r²SCAN relaxation of the host alone in the dipole's cell, with a search for lower electronic states, in our DFT code (720 atoms): 504 s on 16 vCPUs (AMD EPYC).", "a search of a defect's sites and shapes, with the learned potential PET-MAD, 2 runs (720 to 768 atoms): 219 to 305 s each on 16 vCPUs (Intel Xeon).", "r²SCAN relaxation of the defect in the dipole's cell, with a search for lower electronic states, in our DFT code, 22 runs (720 atoms): 29 to 66 s each on one H100.", "relaxations with a learned potential, and not DFT, 9 runs (720 to 768 atoms): 6 to 14 s each on one shared H100.", "HSE06 single point of the defect in the dipole's cell, with a search for lower electronic states, in our DFT code, 4 runs (720 atoms): 43 to 47 s each on one H100.", "HSE06 single point of the host alone in the dipole's cell, with a search for lower electronic states, in our DFT code (720 atoms): 39 s on one H200.", "r²SCAN relaxation of carriers that the clean core traps, in the dipole's cell, with a search for lower electronic states, in our DFT code, 2 runs (720 atoms): 547 to 781 s each on 16 vCPUs (AMD EPYC).", "HSE06 single point of carriers that the clean core traps, in the dipole's cell, with a search for lower electronic states, in our DFT code (720 atoms): 39 s on one H200.", "dielectric-dependent r²SCAN hybrid single point of the defect in the dipole's cell, with a search for lower electronic states, in our DFT code (720 atoms): 60 s on one H100.", "dielectric-dependent r²SCAN hybrid single point of the host alone in the dipole's cell, with a search for lower electronic states, in our DFT code (720 atoms): 57 s on one H200.", "r²SCAN relaxation of the host alone in the perfect supercell, with a search for lower electronic states, in our DFT code (768 atoms): 617 s on 16 vCPUs (AMD EPYC).", "r²SCAN relaxation of the defect in the perfect supercell, with a search for lower electronic states, in our DFT code, 15 runs (768 atoms): 27 to 49 s each on one H100.", "HSE06 single point of the defect in the perfect supercell, with a search for lower electronic states, in our DFT code, 3 runs (768 atoms): 46 to 50 s each on one H100.", "HSE06 single point of the host alone in the perfect supercell, with a search for lower electronic states, in our DFT code (768 atoms): 44 s on one H200.", "dielectric-dependent r²SCAN hybrid single point of the defect in the perfect supercell, with a search for lower electronic states, in our DFT code (768 atoms): 65 s on one H100.", "dielectric-dependent r²SCAN hybrid single point of the host alone in the perfect supercell, with a search for lower electronic states, in our DFT code (768 atoms): 69 s on one H200."]}